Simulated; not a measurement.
{"formula": "C4H8CoO7", "space_group": "P-1", "property": "orbital make-up of the electronic states", "method": {"name": "r²SCAN+U+rVV10 (U = 2.3 eV on Co), with Löwdin's projections of the states", "program": "our DFT code", "known_error": "In our tests on eleven compounds of Cr to Ni, VASP's U, which acts on other orbitals than our DFT code's, gave the d states 1 to 9 points more of the valence edge, in one made the lowest empty state another band's, and moved the d states' centre up by up to 0.4 eV and the anion's p down by up to 0.6 in the five where those were compared, while another choice of orbitals often changes a share by 10 to 60% of itself."}, "notes": ["Our DFT code projects the states on free atoms' orbitals, made orthogonal by Löwdin's method, and our own script averages over energy, so counts and shares are approximate.", "A shell's centre is the mean energy of the middle 80% of its filled states, over all its element's atoms, and its marks are the means around their 10% and 90% points. Its count includes its share of the bonds, so a formally empty shell has one too.", "What a shell has below the lowest energy that is counted, as in the 2s bands of N, O and F, is left out, so its count can be short.", "Energies are from the valence-band top, and states are counted down to −12 eV. A shell may have gaps between its marks, so its centre is a mean and needn't be a level. Weight in a distant band can pull a mark far out, and the centre too.", "The U lowers the filled states of the shell that it acts on and raises the empty ones, so these figures depend on its size.", "The shares of the highest filled and the lowest empty state are means over any states that are degenerate with them. Those within 0.3 eV can differ, since a flatter band nearby can outweigh that state.", "The rest of the states lies in shells that aren't named, such as most elements' outer s, or in no orbital, as between the atoms. Most metals' empty p shells aren't projected on, so their neighbours' counts and shares take in part of that weight.", "The remaining notes are on the crystal's structure and ground state.", "In our tests on oxides, the gap in r²SCAN with a U missed measured ones by 0.5 eV on average, and was about as often too wide as too narrow.", "r²SCAN+U+rVV10 can choose the wrong magnetic order, or give one to a crystal that really has none."], "caution": "The crystal's structure or ground state is in some doubt; see the notes after the results.", "structure": {"cell": {"a": 6.704, "b": 7.544, "c": 7.995, "alpha": 102.55, "beta": 111.5, "gamma": 91.69}, "sites": [["Co", "1a", 0, 0, 0], ["Co", "1e", 0.5, 0.5, 0], ["H", "2i", 0.0164, 0.4145, 0.2456], ["H", "2i", 0.2763, 0.8305, 0.828], ["H", "2i", 0.2579, 0.2238, 0.33], ["H", "2i", 0.2816, 0.7769, 0.5027], ["H", "2i", 0.3122, 0.0413, 0.8519], ["H", "2i", 0.2952, 0.2592, 0.1572], ["H", "2i", 0.3654, 0.7919, 0.1674], ["H", "2i", 0.41, 0.2599, 0.7103], ["C", "2i", 0.013, 0.3381, 0.8559], ["C", "2i", 0.0808, 0.5574, 0.2855], ["C", "2i", 0.2242, 0.6318, 0.4565], ["C", "2i", 0.2995, 0.5203, 0.595], ["O", "2i", 0.0989, 0.8004, 0.1461], ["O", "2i", 0.2011, 0.3952, 0.9767], ["O", "2i", 0.2116, 0.9434, 0.8491], ["O", "2i", 0.2593, 0.1621, 0.2082], ["O", "2i", 0.2897, 0.3496, 0.5402], ["O", "2i", 0.3686, 0.6056, 0.7652], ["O", "2i", 0.4926, 0.2359, 0.8339]], "relaxed_in": "r²SCAN+U+rVV10 (U = 2.3 eV on Co)", "starting_structure": "a measured one from the Crystallography Open Database"}, "values": {"filled_shells": {"Co 3d": {"electrons_per_atom": 7.2, "centre_eV": -2.11, "lower_mark_eV": -5.2, "upper_mark_eV": -0.2}, "H 1s": {"electrons_per_atom": 0.4, "centre_eV": -6.93, "lower_mark_eV": -8.9, "upper_mark_eV": -3.8}, "C 2p": {"electrons_per_atom": 2.4, "centre_eV": -5.48, "lower_mark_eV": -9.9, "upper_mark_eV": -1.5}, "O 2p": {"electrons_per_atom": 4.9, "centre_eV": -4.05, "lower_mark_eV": -8.0, "upper_mark_eV": -1.3}}, "shares_within_0.3_eV_of_the_valence_band_top_percent": {"Co 3d": 65, "O 2p": 30, "C 2p": 3, "the rest": 2}, "shares_within_0.3_eV_of_the_conduction_band_bottom_percent": {"C 2p": 69, "O 2p": 25, "Co 3d": 2, "H 1s": 1, "the rest": 3}, "shares_of_the_highest_filled_state_percent": {"Co 3d": 81, "O 2p": 17, "C 2p": 1, "the rest": 1}, "shares_of_the_lowest_empty_state_percent": {"C 2p": 66, "O 2p": 21, "Co 3d": 8, "H 1s": 1, "the rest": 3}, "other_spins_edge_below_the_valence_band_top_eV": 0.15, "other_spins_edge_above_the_conduction_band_bottom_eV": 0.09, "top_and_bottom_have_opposite_spins": false}, "ground_state": {"method": "r²SCAN+U+rVV10", "program": "our DFT code", "energy_above_hull_meV_per_atom": 110, "magnetic_order": "ferromagnetic", "kind_of_order_is_decided_in_this_method": false}, "notes_on_the_results": {"notes": ["The remaining notes are on the crystal's structure and ground state.", "The magnetic order is undecided, since the lowest states are too close to rank with confidence.", "The electrons with a U may settle in several states, and this is the lowest that a search found in this cell."]}, "run_times": {"this_property": ["Our DFT code, r²SCAN+U+rVV10 single point with density of states (40 atoms, 4×4×4 k-mesh, 576-point k-mesh for the density of states, spin-polarised): 12 min on 16 vCPUs (AMD EPYC)."]}}